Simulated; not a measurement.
{"material": "amorphous SiO₂/largely crystalline HfO₂ with an oxide layer of Zr, at 10.9×10¹⁴ cations/cm²", "family": "thinner and thicker dipole layers between amorphous silica and largely crystalline hafnia", "design": {"dopant": "Zr", "codopant": null, "share": 50, "cations": 12}, "added_cations_1e14_per_cm2": {"Zr": 10.88}, "method": "Learned potentials made this structure. NEP89 quenched the two films, and PET-MAD relaxed them, and then, with every mass set to 25 u, melted the middle of the stack at 5000 K, held it at 3200 K for 4.5 ps, cooled it to 1400 K in 9 ps and then to 100 K, and relaxed it. r²SCAN at 500 eV (PAW, Γ point, dipole correction) then relaxed it for up to 12 steps, towards 0.12 eV/Å. Atoms tagged 0 stayed where the potentials put them, and those tagged 2 moved as one body. The undoped stacks' and crystalline oxides' values were calculated beforehand in the DFT code, with the same PAW files. A threshold shift is the vacuum step of a blank, which is the same stack with a layer of HfO₂, less this stack's. The blank's layer has as many cations as this one. What HSE06 adds to the blank is taken from a blank with eight. No cell was tested for whether bonds still join the silica to the hafnia.", "check_against_measurements": "At this dose the method failed its check. With La, Al and Y, mean shifts from the blank were 0.37 V off, where predicting no shift gives 0.29, though the three came out in the measured order. From the stack with no layer, which wasn't the check's zero, they were 0.20 V off. The measured values were interpolated or scaled from other doses, and the other elements and quantities are unchecked at this one. No measured shift was compared for Zr.", "limits": "There is no silicon channel, gate metal or fixed charge, and the layer was put at the interface by hand. The potentials have no explicit long-range electrostatics. PET-MAD's energies favour large dipoles more than r²SCAN's do, so it probably exaggerates differences between layers. The slab's free faces can set its gap. The melt's height is fixed by an assumed volume for each oxide, which the added thickness mostly repeats.", "note": "This is one small glass. Its step scatters from glass to glass by 0.6 to 1.2 V, depending on the layer, so only the mean of many is a prediction. A state's shares are as the DFT code divides it among the atoms, and another division would give other shares.", "zero_of_the_shifts": "The blank only adds HfO₂ to HfO₂, which should shift nothing, yet its vacuum step lies 0.41 ± 0.05 V from that of the stack with no layer, for an unknown cause. So the zero of these shifts is unsure by about that much, and those from the blank were mostly more negative than the measured ones. This layer's mean shift is negative from the blank and positive from the stack with no layer, so the calculation doesn't show which way it moves a threshold.", "threshold_shift_of_all_cells_V": {"mean": -0.118, "standard_error": 0.066, "cells": 128, "mean_from_the_stack_with_no_layer": 0.292}, "r2SCAN": {"vacuum_step_hafnia_less_silica_eV": -1.784, "slab_gap_eV": 4.167, "highest_filled_state_shares": {"O": 0.95, "Si": 0.0, "Hf": 0.01, "Zr": 0.03}, "lowest_empty_state_shares": {"O": 0.4, "Si": 0.0, "Hf": 0.2, "Zr": 0.4}, "threshold_shift_V": 0.098, "largest_force_left_eV_per_angstrom": 0.809, "dopants": {"Zr": {"effective_coordination_number": 5.44, "oxygen_bond_angstrom": 2.077, "share_of_its_oxygens_on_Si": 0.27, "share_of_its_oxygens_on_Hf": 0.6}}, "Si_O_Si_bridges": 42, "oxygens_on_one_Si": 12, "O_O_bonds": 0}, "structure_from_the_learned_potentials": {"cell_angstrom": [10.5, 10.5, 31.0], "elements": "O O O O O Si O Si O O O O Si O Si O Si O Si O O O O Si O Si Si Si O Si O O O Si O Si Si O Si Si O O Si O O Si O Si O O O O O O O Si Si O O O O Si O O O O O O Si O O Si O Hf O O O O Hf Hf O O Hf O O Hf O O Hf O Hf O O O O O Hf O Hf O O O O O O O Hf O O O Hf Hf Hf O O Hf O Hf Hf O O O Hf Hf Hf O O O O O O Hf Hf Hf O O Hf O O O O O O Hf O O O O O Zr O O O Zr O O O Zr O O Zr O O O Zr O O O Zr Zr Zr O O Zr O Zr Zr O O Zr", "tags": "000101110101011001100000000101101110000000101101110011000101111110111101122221211211221121212222121122221221211221121212221111222112111211111212111111111111111111111111111111111111", "positions_angstrom": [[1.98, 3.914, 8.163], [7.871, 2.614, 8.281], [5.545, 5.747, 6.785], [5.556, 7.983, 10.712], [4.013, 0.08, 6.205], [2.14, 8.964, 15.607], [3.3, 4.74, 10.591], [0.429, 5.045, 11.849], [9.98, 6.447, 5.403], [10.476, 1.089, 12.897], [4.756, 4.007, 8.553], [6.732, 0.972, 12.212], [0.583, 4.335, 8.893], [6.997, 9.956, 9.918], [1.79, 8.838, 10.403], [0.914, 9.46, 9.143], [7.845, 2.907, 6.666], [0.49, 3.534, 12.289], [2.87, 0.969, 10.084], [8.814, 4.104, 6.145], [8.344, 1.584, 5.831], [6.611, 7.559, 8.462], [1.002, 4.284, 5.75], [5.262, 9.753, 6.821], [1.362, 9.98, 6.629], [8.335, 0.04, 6.353], [10.143, 5.045, 6.244], [1.184, 2.12, 12.643], [5.351, 8.254, 6.198], [5.792, 7.067, 12.03], [1.916, 2.264, 14.086], [2.798, 0.661, 8.457], [9.828, 5.862, 12.67], [7.704, 0.218, 11.156], [5.487, 1.439, 14.518], [9.176, 7.733, 6.042], [5.084, 4.227, 6.983], [10.095, 8.07, 7.338], [2.203, 3.553, 6.575], [0.196, 9.522, 7.694], [6.27, 3.27, 6.415], [4.989, 9.603, 8.408], [6.778, 1.831, 13.617], [9.394, 0.018, 7.608], [8.693, 1.296, 10.444], [4.397, 3.64, 10.06], [2.123, 1.965, 6.27], [3.023, 6.162, 11.336], [8.522, 9.634, 12.01], [5.698, 3.77, 10.946], [6.756, 10.362, 6.692], [8.835, 9.25, 5.424], [2.538, 7.365, 10.328], [6.257, 7.96, 13.278], [10.26, 2.956, 9.066], [2.582, 0.539, 6.857], [6.294, 7.138, 6.915], [2.975, 9.936, 10.652], [7.734, 7.048, 6.234], [4.283, 6.499, 12.271], [8.274, 3.862, 10.697], [7.018, 4.229, 11.708], [6.866, 5.841, 11.889], [1.782, 5.896, 12.427], [1.843, 1.638, 11.199], [10.331, 5.324, 7.846], [4.045, 2.071, 10.168], [0.589, 5.184, 10.257], [8.75, 2.685, 9.645], [7.018, 3.4, 13.11], [3.7, 4.014, 6.167], [6.027, 8.78, 9.396], [8.837, 4.87, 21.481], [1.844, 7.352, 24.069], [5.341, 0.669, 25.597], [0.093, 0.983, 23.77], [5.34, 3.476, 25.534], [10.498, 10.218, 19.721], [8.844, 2.102, 24.064], [3.564, 9.052, 21.437], [1.892, 7.63, 21.887], [1.841, 0.67, 25.592], [8.893, 6.32, 20.088], [8.886, 7.608, 21.957], [5.345, 8.729, 25.543], [5.345, 7.353, 24.073], [8.816, 2.394, 21.923], [1.873, 4.87, 21.656], [3.594, 10.018, 25.168], [3.701, 5.058, 19.812], [0.095, 10.02, 25.166], [7.112, 10.193, 19.791], [3.593, 0.984, 23.776], [8.844, 5.917, 25.594], [5.339, 5.916, 25.596], [7.098, 8.761, 23.591], [1.781, 1.023, 20.031], [0.093, 6.236, 23.774], [6.609, 9.205, 17.98], [5.38, 4.89, 21.718], [1.842, 5.916, 25.59], [3.593, 6.236, 23.774], [1.84, 3.476, 25.529], [7.093, 6.237, 23.781], [5.337, 7.625, 21.914], [3.587, 3.506, 23.579], [0.091, 4.765, 25.159], [0.077, 7.525, 20.005], [0.093, 8.756, 23.588], [7.246, 7.606, 20.082], [8.808, 1.143, 20.174], [3.59, 4.766, 25.16], [5.342, 2.102, 24.067], [3.568, 10.45, 19.927], [8.856, 1.149, 18.091], [7.095, 10.019, 25.172], [5.385, 10.11, 21.63], [1.842, 2.101, 24.061], [7.17, 8.995, 21.533], [1.847, 8.727, 25.538], [8.842, 3.478, 25.533], [0.088, 3.507, 23.576], [0.126, 3.707, 21.435], [10.262, 10.066, 17.616], [0.053, 8.954, 21.462], [7.084, 2.302, 20.013], [7.092, 3.51, 23.581], [7.094, 0.987, 23.783], [8.845, 8.728, 25.546], [6.927, 5.073, 19.648], [1.937, 2.346, 21.804], [7.092, 4.767, 25.165], [7.075, 3.717, 21.432], [3.624, 3.704, 21.461], [1.754, 10.122, 21.585], [8.848, 0.67, 25.594], [6.941, 5.407, 17.407], [3.115, 7.655, 15.649], [5.278, 2.349, 21.86], [0.23, 4.999, 19.708], [0.382, 6.0, 15.688], [3.602, 8.76, 23.587], [0.049, 2.283, 20.049], [8.845, 7.356, 24.074], [8.856, 10.176, 21.661], [8.908, 5.847, 18.042], [1.972, 6.328, 18.106], [7.319, 3.581, 16.841], [10.394, 0.727, 15.935], [7.394, 8.167, 14.848], [10.278, 3.365, 16.394], [7.162, 6.527, 15.798], [3.631, 7.636, 19.86], [4.751, 0.461, 16.148], [6.474, 9.592, 15.917], [8.046, 1.499, 14.584], [1.322, 8.769, 14.195], [5.407, 6.397, 20.292], [1.148, 8.833, 16.878], [5.705, 0.705, 17.989], [3.8, 7.27, 17.497], [9.338, 8.206, 14.239], [8.541, 8.959, 17.488], [1.892, 3.739, 17.45], [5.363, 1.008, 20.09], [3.727, 2.182, 16.657], [2.819, 10.45, 15.561], [5.824, 7.207, 18.197], [8.673, 2.187, 16.356], [10.208, 9.713, 12.995], [3.736, 3.686, 17.982], [4.77, 5.212, 17.218], [4.438, 9.136, 17.402], [1.572, 1.954, 16.137], [1.481, 0.976, 18.01], [1.861, 6.336, 20.208], [0.421, 6.882, 14.034], [0.754, 8.737, 11.636], [3.683, 2.479, 19.717], [0.316, 5.124, 17.466]]}, "structure_after_r2SCAN": {"cell_angstrom": [10.5, 10.5, 31.0], "elements": "O O O O O Si O Si O O O O Si O Si O Si O Si O O O O Si O Si Si Si O Si O O O Si O Si Si O Si Si O O Si O O Si O Si O O O O O O O Si Si O O O O Si O O O O O O Si O O Si O Hf O O O O Hf Hf O O Hf O O Hf O O Hf O Hf O O O O O Hf O Hf O O O O O O O Hf O O O Hf Hf Hf O O Hf O Hf Hf O O O Hf Hf Hf O O O O O O Hf Hf Hf O O Hf O O O O O O Hf O O O O O Zr O O O Zr O O O Zr O O Zr O O O Zr O O O Zr Zr Zr O O Zr O Zr Zr O O Zr", "tags": "000101110101011001100000000101101110000000101101110011000101111110111101122221211211221121212222121122221221211221121212221111222112111211111212111111111111111111111111111111111111", "positions_angstrom": [[1.98, 3.914, 8.163], [7.871, 2.614, 8.281], [5.545, 5.747, 6.785], [5.309, 7.893, 10.545], [4.013, 0.08, 6.205], [2.612, 9.037, 15.267], [3.286, 4.769, 10.494], [0.361, 5.124, 11.794], [9.98, 6.447, 5.403], [10.678, 1.152, 12.39], [4.756, 4.007, 8.553], [6.791, 1.159, 12.008], [0.583, 4.335, 8.893], [7.072, 9.724, 10.094], [1.677, 8.929, 10.506], [0.914, 9.46, 9.143], [7.845, 2.907, 6.666], [0.382, 3.639, 12.316], [2.894, 1.07, 10.025], [8.814, 4.104, 6.145], [8.344, 1.584, 5.831], [6.611, 7.559, 8.462], [1.002, 4.284, 5.75], [5.262, 9.753, 6.821], [1.362, 9.98, 6.629], [8.335, 0.04, 6.353], [10.143, 5.045, 6.244], [1.276, 2.3, 12.33], [5.351, 8.254, 6.198], [5.697, 7.072, 11.88], [2.159, 2.287, 13.683], [2.798, 0.661, 8.457], [9.814, 6.05, 12.55], [7.789, 0.178, 11.193], [5.906, 1.585, 14.405], [9.176, 7.733, 6.042], [5.084, 4.227, 6.983], [10.095, 8.07, 7.338], [2.203, 3.553, 6.575], [0.196, 9.522, 7.694], [6.27, 3.27, 6.415], [4.989, 9.603, 8.408], [7.088, 1.966, 13.401], [9.394, 0.018, 7.608], [8.743, 1.186, 10.337], [4.411, 3.641, 10.058], [2.123, 1.965, 6.27], [3.008, 6.18, 11.254], [8.524, 9.79, 12.37], [5.658, 3.844, 11.014], [6.756, 10.362, 6.692], [8.835, 9.25, 5.424], [2.48, 7.473, 10.396], [6.152, 8.118, 12.987], [10.26, 2.956, 9.066], [2.582, 0.539, 6.857], [6.294, 7.138, 6.915], [2.786, 10.123, 10.781], [7.734, 7.048, 6.234], [4.26, 6.428, 12.235], [8.261, 3.844, 10.611], [7.052, 4.323, 11.611], [6.881, 5.945, 11.733], [1.783, 5.872, 12.331], [1.891, 2.075, 10.836], [10.331, 5.324, 7.846], [4.192, 2.032, 10.134], [0.572, 5.225, 10.217], [8.767, 2.629, 9.619], [7.224, 3.564, 13.038], [3.7, 4.014, 6.167], [6.0, 8.749, 9.387], [9.364, 4.936, 20.978], [2.371, 7.402, 23.557], [5.869, 0.72, 25.085], [0.621, 1.033, 23.258], [5.868, 3.527, 25.023], [10.994, 10.271, 19.267], [9.372, 2.152, 23.552], [4.071, 9.099, 20.923], [2.404, 7.675, 21.379], [2.369, 0.72, 25.08], [9.388, 6.369, 19.554], [9.39, 7.647, 21.429], [5.872, 8.78, 25.031], [5.872, 7.404, 23.561], [9.344, 2.458, 21.421], [2.388, 4.92, 21.131], [4.122, 10.068, 24.656], [4.245, 5.11, 19.325], [0.622, 10.07, 24.654], [7.627, 10.285, 19.359], [4.12, 1.034, 23.265], [9.371, 5.967, 25.082], [5.866, 5.966, 25.084], [7.625, 8.812, 23.08], [2.282, 1.072, 19.558], [0.62, 6.286, 23.262], [7.141, 9.203, 17.61], [5.897, 4.947, 21.239], [2.369, 5.966, 25.078], [4.12, 6.287, 23.262], [2.367, 3.527, 25.017], [7.62, 6.288, 23.269], [5.865, 7.673, 21.41], [4.114, 3.556, 23.067], [0.618, 4.816, 24.647], [0.592, 7.578, 19.476], [0.62, 8.807, 23.076], [7.743, 7.719, 19.541], [9.32, 1.188, 19.712], [4.117, 4.816, 24.648], [5.869, 2.152, 23.556], [4.07, 10.514, 19.441], [9.362, 1.164, 17.618], [7.622, 10.07, 24.66], [5.882, 10.159, 21.144], [2.369, 2.152, 23.549], [7.683, 9.056, 21.043], [2.374, 8.778, 25.026], [9.369, 3.528, 25.021], [0.616, 3.558, 23.064], [0.634, 3.767, 20.924], [10.737, 10.046, 17.188], [0.564, 8.987, 20.956], [7.612, 2.378, 19.525], [7.619, 3.561, 23.07], [7.621, 1.037, 23.271], [9.372, 8.779, 25.034], [7.467, 5.156, 19.193], [2.453, 2.392, 21.304], [7.619, 4.817, 24.653], [7.606, 3.795, 20.925], [4.144, 3.76, 20.96], [2.26, 10.167, 21.088], [9.375, 0.721, 25.082], [7.417, 5.53, 16.809], [3.659, 7.799, 15.208], [5.795, 2.409, 21.362], [0.709, 5.062, 19.201], [0.892, 6.081, 15.271], [4.129, 8.81, 23.075], [0.56, 2.343, 19.549], [9.372, 7.406, 23.562], [9.378, 10.226, 21.202], [9.368, 5.889, 17.508], [2.536, 6.274, 17.615], [7.747, 3.638, 16.37], [10.8, 0.571, 15.354], [7.622, 8.333, 14.244], [10.7, 3.329, 15.972], [7.52, 6.632, 15.211], [4.137, 7.679, 19.359], [5.19, 0.472, 15.888], [6.981, 9.647, 15.556], [8.481, 1.524, 14.148], [1.673, 8.921, 13.952], [5.925, 6.434, 19.805], [1.718, 8.842, 16.603], [6.246, 0.782, 17.594], [4.307, 7.289, 17.014], [9.651, 8.363, 14.314], [9.061, 8.946, 17.217], [2.337, 3.759, 16.926], [5.868, 1.086, 19.635], [4.142, 2.206, 16.314], [3.252, 10.535, 15.229], [6.336, 7.199, 17.706], [9.056, 2.24, 15.95], [10.393, 10.06, 13.283], [4.17, 3.808, 17.508], [5.242, 5.261, 16.683], [4.963, 9.173, 17.063], [2.061, 1.97, 15.724], [1.867, 1.013, 17.532], [2.358, 6.385, 19.693], [0.623, 7.122, 13.72], [0.621, 8.788, 11.733], [4.165, 2.543, 19.228], [0.784, 5.132, 16.96]]}, "run_times": ["melt and quench of 2 cells with the learned potential PET-MAD, 64 runs (180 atoms): 3,702 to 5,894 s each on 4 vCPUs (AMD EPYC, Intel Xeon).", "r²SCAN relaxation, 128 runs (180 atoms): 91 to 1,520 s each on 16 vCPUs (AMD EPYC, Intel Xeon).", "HSE06 single point, 4 runs (180 atoms): 464 to 622 s each on 16 vCPUs (AMD EPYC)."]}